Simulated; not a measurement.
{"series": "Reduction of Ru(IV) with 2 × L, at a net charge of +2, to Ru(III), with no proton", "what_changes": "the ligand L", "about": "These values are gathered from the members' own records, and the series may have further members that aren't given here. A pair of members is compared in the methods that have both. The methods disagree on it if two put it in opposite orders, each by more than any stated margin, and it's otherwise too close to tell if one is within that margin. Signs are counted likewise. A percentage is null where the mean size is within the margin. Agreement between methods doesn't show that they're right.", "quantities": [{"quantity": "standard potential against the hydrogen electrode, in V, with 12 outer waters", "methods_and_checks": ["Single points in def2-TZVPD and SMD water, with any CCSD(T) in a local approximation (DLPNO) and near its basis limit, on B3LYP-D4's structures and vibrations of the lowest forms that a learned potential proposed, at 25 °C. Any CCSD(T) has ωB97M-V's outer waters. All methods share their arrangements, which scatter by about 6 kJ/mol a solute, so small differences between members may be chance. Against 76 potentials that were measured, or follow from measured constants, ωB97M-V's values with 12 outer waters were 0.20 V off on average (34% of their mean size), with a mean error of +0.12. The other methods' average misses were: PBE0-D3(BJ) 0.19, r²SCAN-D4 0.31, CCSD(T) 0.08 (on 12). Between like-charged cases that differ only in the ion or the ligand, the 104 changes were off by 35% of their measured mean size, and 96% of the 83 of 0.2 V or more had the right sign. Within one oxidation state, the 46 changes were off by 14% of their measured mean size, and 100% of the 35 of 0.2 V or more had the right sign. The check of ωB97M-V, whose marks were 0.3 V, 50% and 85%, was passed."], "members": [{"member": "fluoride", "note": "[RuF₂(H₂O)₄]²⁺ + e⁻ ⇌ [RuF₂(H₂O)₄]⁺. Its record lists a doubt.", "ωB97M-V": 1.48, "PBE0-D3(BJ)": 1.2, "r²SCAN-D4": 0.75}, {"member": "peroxide", "note": "[Ru(HO₂)₂(H₂O)₄]²⁺ + e⁻ ⇌ [Ru(HO₂)₂(H₂O)₄]⁺. Its record lists a doubt.", "ωB97M-V": 1.31, "PBE0-D3(BJ)": 0.99, "r²SCAN-D4": 0.62}], "agreement": {"margin": 0.05, "all methods": {"on_each_member's_sign": {"agree": 2, "disagree": 0}, "on_each_pair's_order": {"agree": 1, "disagree": 0}}, "PBE0-D3(BJ) against ωB97M-V": {"on_each_member's_sign": {"agree": 2, "disagree": 0}, "on_each_pair's_order": {"agree": 1, "disagree": 0}, "mean_difference": -0.3, "mean_absolute_difference_as_percent_of_the_mean_size": 21.5, "mean_absolute_difference_in_changes_between_members_as_percent_of_their_mean_size": 23.5}, "r²SCAN-D4 against ωB97M-V": {"on_each_member's_sign": {"agree": 2, "disagree": 0}, "on_each_pair's_order": {"agree": 1, "disagree": 0}, "mean_difference": -0.71, "mean_absolute_difference_as_percent_of_the_mean_size": 50.9, "mean_absolute_difference_in_changes_between_members_as_percent_of_their_mean_size": 23.5}}}, {"quantity": "standard potential against the hydrogen electrode, in V, with no outer waters", "methods_and_checks": ["Single points in def2-TZVPD and SMD water, with any CCSD(T) in a local approximation (DLPNO) and near its basis limit, on B3LYP-D4's structures and vibrations of the lowest forms that a learned potential proposed, at 25 °C. Each species' form was chosen by ωB97M-V, allowing for outer waters, and so needn't be its lowest without them, or in another method. Against 76 potentials that were measured, or follow from measured constants, ωB97M-V's values with no outer waters were 0.47 V off on average (83% of their mean size), with a mean error of +0.43. The other methods' average misses were: PBE0-D3(BJ) 0.36, r²SCAN-D4 0.27, LC-ωPBE-D3(BJ) 0.44, CCSD(T) 0.29 (on 12). Between like-charged cases that differ only in the ion or the ligand, the 104 changes were off by 29% of their measured mean size, and 99% of the 83 of 0.2 V or more had the right sign. Within one oxidation state, the 46 changes were off by 18% of their measured mean size, and 100% of the 35 of 0.2 V or more had the right sign. The check of ωB97M-V, whose marks were 0.3 V, 50% and 85%, was missed."], "members": [{"member": "fluoride", "note": "[RuF₂(H₂O)₄]²⁺ + e⁻ ⇌ [RuF₂(H₂O)₄]⁺. Its record lists a doubt.", "ωB97M-V": 1.99, "PBE0-D3(BJ)": 1.53, "r²SCAN-D4": 1.12, "LC-ωPBE-D3(BJ)": 1.7}, {"member": "peroxide", "note": "[Ru(HO₂)₂(H₂O)₄]²⁺ + e⁻ ⇌ [Ru(HO₂)₂(H₂O)₄]⁺. For [Ru(HO₂)₂(H₂O)₄]²⁺: Its HO₂ has a spin population of 0.7 in ωB97M-V, and so is largely a radical. The centre's oxidation state is only formal. Its record lists a doubt.", "ωB97M-V": 1.73, "PBE0-D3(BJ)": 1.27, "r²SCAN-D4": 1.0, "LC-ωPBE-D3(BJ)": 1.47}], "agreement": {"margin": 0.05, "all methods": {"on_each_member's_sign": {"agree": 2, "disagree": 0}, "on_each_pair's_order": {"agree": 1, "disagree": 0}}, "PBE0-D3(BJ) against ωB97M-V": {"on_each_member's_sign": {"agree": 2, "disagree": 0}, "on_each_pair's_order": {"agree": 1, "disagree": 0}, "mean_difference": -0.46, "mean_absolute_difference_as_percent_of_the_mean_size": 24.7, "mean_absolute_difference_in_changes_between_members_as_percent_of_their_mean_size": 0.0}, "r²SCAN-D4 against ωB97M-V": {"on_each_member's_sign": {"agree": 2, "disagree": 0}, "on_each_pair's_order": {"agree": 1, "disagree": 0}, "mean_difference": -0.8, "mean_absolute_difference_as_percent_of_the_mean_size": 43.0, "mean_absolute_difference_in_changes_between_members_as_percent_of_their_mean_size": 53.8}, "LC-ωPBE-D3(BJ) against ωB97M-V": {"on_each_member's_sign": {"agree": 2, "disagree": 0}, "on_each_pair's_order": {"agree": 1, "disagree": 0}, "mean_difference": -0.275, "mean_absolute_difference_as_percent_of_the_mean_size": 14.8, "mean_absolute_difference_in_changes_between_members_as_percent_of_their_mean_size": 11.5}}}]}